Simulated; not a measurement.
{"formula": "Ba2Al2O5", "space_group": "Imma", "property": "point defect", "of": {"defect": "Al vacancy", "site_is_one_of": [["Al", "4a", 0, 0, 0], ["Al", "4e", 0, 0.25, 0.0748]]}, "method": {"name": "r²SCAN supercell at one k-point, searched from several starting structures in PBEsol, corrected for its size, and set against HSE06's band edges", "program": "VASP 6.6.1, with our DFT code for the band edges and the permittivity, and pydefect 0.10.1 for the correction", "known_error": "This sort of defect wasn't checked systematically, but donors' levels deeper than 0.1 eV were 0.4 eV from measured ones on average, and anion vacancies' 0.6 eV; formation energies were 0.5 eV off for Schottky and Frenkel pairs, nearly all in halides, and a like calculation of neutral oxygen vacancies was 0.8 eV off."}, "notes": ["Charges from +3 to −3 were calculated, in a supercell of 90 atoms whose images lie 11.7 Å apart. There, at one mean-value k-point, away from Γ, VASP relaxed 33 defect structures with PBEsol, and then, with r²SCAN, the best at each charge that the defect held. A relaxation stops, often at its first step in the second functional, once it is predicted to gain under 4 meV more in the first or 8 meV in the second, and that gain is counted. One that runs out of steps may have up to 50 meV left. The size correction (after Kumagai and Oba) uses a static permittivity of 20 to 25 by axis.", "The remaining notes are on the crystal's structure and ground state.", "The gap in r²SCAN is typically 20 to 30% too narrow, by our tests."], "caution": "Some of these results are doubtful; see the notes after them.", "structure": {"cell": {"a": 5.687, "b": 14.811, "c": 5.812}, "sites": [["Ba", "8h", 0, 0.1184, 0.5072], ["Al", "4a", 0, 0, 0], ["Al", "4e", 0, 0.25, 0.0748], ["O", "4c", 0.25, 0.25, 0.25], ["O", "8g", 0.25, 0.0063, 0.25], ["O", "8h", 0, 0.1399, 0.9576]], "relaxed_in": "r²SCAN", "starting_structure": "a guess, made by putting other elements into a known structure and scaling its cell"}, "values": {"stable_charges": null, "transition_levels": null, "formation_energy_with_fermi_level_at_valence_band_top_eV": null, "formation_energy_with_fermi_level_in_mid_gap_eV": null}, "ground_state": {"method": "r²SCAN", "program": "our DFT code", "energy_above_hull_meV_per_atom": 141, "magnetic_order": "none"}, "notes_on_the_results": {"notes": ["The perfect crystal gains by a distortion that a defect or a carrier set off in another calculation, so it is probably unstable at 0 K, and these numbers are for the undistorted form.", "The band edges are HSE06's, by our DFT code, 4.2 eV apart. Aligned by the mean electrostatic potential, HSE06's valence-band top lies 0.81 eV below r²SCAN's, and its conduction-band bottom 0.21 eV above r²SCAN's, whose gap is 3.14 eV with the supercell's settings. Unless it is said below, a deep level stays put while those edges move, so its depth changes by that edge's shift.", "The defect's levels aren't settled, since at a charge of −3 a run didn't finish or didn't settle, and at a charge of +1, −1 and −2 the whole cell rearranged.", "These further numbers aren't settled. States at a charge of +1, −1 and −2 aren't counted, since the whole cell rearranged. A state at a charge of −3 isn't counted, since the whole cell rearranged and the atoms hadn't come to rest. If they are counted, then by r²SCAN's own states, at +1, −1, −2 and −3, (+1/−2) lies 1.56 eV above the valence-band top, (−2/−3) lies 0.87 eV below the conduction-band bottom and the uncounted state at a charge of −1 misses being stable by 1.50 eV. When the steps in r²SCAN ran out, the energy had fallen by 1.98 eV. The formation energy in mid-gap is then −2.07 eV, under the conditions of growth that favour the defect most.", "The remaining notes are on the crystal's structure and ground state.", "The crystal's relaxation began in space group Ima2 with 18 atoms in the primitive cell, and ended within 0.03 Å of the higher symmetry of space group Imma."]}, "run_times": {"this_property": ["Our DFT code, r²SCAN single point (18 atoms, 36 k-points): 5 s on 4 vCPUs (AMD EPYC).", "Our DFT code, HSE06 single point with band energies (18 atoms, 32 k-points, bands at 1 k-point): 53 s on 16 vCPUs (AMD EPYC).", "Our DFT code, r²SCAN single point with band energies (18 atoms, 75 k-points, bands at 4 k-points): 8 s on 4 vCPUs (AMD EPYC).", "Our DFT code, r²SCAN DFPT Γ-point phonons, permittivity and Born charges with their ground state (18 atoms, 36 k-points, further k-points of its own for the field's response): 25 s on 16 vCPUs (AMD EPYC).", "pydefect, finite-size charge corrections, 51 runs: 2 to 4 s each on 4 vCPUs, summing to 2.0 min.", "Its runs, timed or not, include those on the perfect crystal, and any on an element, but not those behind its hull of competing phases."]}}